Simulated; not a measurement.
{"formula": "Cu10Te4S13", "space_group": "Cm", "property": "refractive index and optical absorption", "method": {"name": "r²SCAN by independent particles, moved to HSE06's gap, without excitons, local fields, phonons or spin–orbit coupling", "program": "dft", "known_error": "In our tests on 54 crystals with direct gaps over 1.2 eV, it missed the refractive index measured below the gap by 3% on average, while Abbe numbers were about a quarter too high, and absorption near the edge was often only half the measured."}, "notes": ["Local fields, which are strong in a molecule or a molecular ion, would lower the index most along its bonds, and can halve the birefringence. If p, d or f levels of Te form a band edge, spin–orbit coupling mixes them, which can brighten a weak or forbidden transition, though not one that parity forbids.", "The onsets share the error of HSE06's gap. In our tests on 80 compounds of Cu or Ag, HSE06 missed the measured gap by 0.35 eV on average, and was usually too narrow.", "Coordinates of k are in the reciprocal axes of the conventional cell.", "The remaining notes are on the crystal's structure and ground state.", "r²SCAN puts Cu's and Ag's filled d levels too high, so such a compound's gap is typically 0.6 to 1.1 eV too narrow, and can close."], "values": {"refractive_index_at_long_wavelengths": 3.23, "electronic_permittivity": 10.4, "refractive_index_at_589_nm": 3.73, "refractive_index_at_589_nm_by_polarisation": {"at 49° from a": 3.44, "along b": 3.76, "at 15° from c": 3.97}, "birefringence_at_long_wavelengths": 0.124, "birefringence_at_589_nm": 0.523, "abbe_number": null, "onset_of_direct_absorption_at_1_per_μm_eV": 1.55, "onset_above_band_gap_eV": 0.31, "onset_of_direct_absorption_at_10_per_μm_eV": 1.7, "direct_absorption_at_589_nm_per_μm": 27, "efficiency_of_an_ideal_solar_cell_0.5_μm_thick_by_direct_absorption_percent": 23.4}, "structure": {"cell": {"a": 10.142, "b": 14.619, "c": 8.914, "beta": 124.49}, "sites": [["Cu", "2a", 0, 0, 0], ["Cu", "2a", 0.4311, 0, 0.9897], ["Cu", "4b", 0.0952, 0.3742, 0.7456], ["Cu", "4b", 0.2147, 0.2545, 0.4976], ["Cu", "4b", 0.3305, 0.1098, 0.2265], ["Cu", "4b", 0.3356, 0.3747, 0.2451], ["Te", "2a", 0.2112, 0, 0.5283], ["Te", "2a", 0.6991, 0, 0.4696], ["Te", "4b", 0.4698, 0.2646, 0.9831], ["S", "2a", 0.2286, 0, 0.02], ["S", "2a", 0.7419, 0, 0.7711], ["S", "2a", 0.9631, 0, 0.2229], ["S", "4b", 0.0781, 0.3867, 0.9921], ["S", "4b", 0.1995, 0.2363, 0.7438], ["S", "4b", 0.3419, 0.1263, 0.4807], ["S", "4b", 0.3693, 0.3747, 0.5203], ["S", "4b", 0.453, 0.2401, 0.2453]], "relaxed_in": "r²SCAN", "starting_structure": "a calculated one from the Open Quantum Materials Database"}, "ground_state": {"method": "r²SCAN", "program": "dft", "energy_above_hull_meV_per_atom": 19, "magnetic_order": "none"}, "notes_on_the_results": {"notes": ["Every transition is moved up by 0.69 eV, which makes the least direct gap 1.55 eV, as in HSE06. The band gap in HSE06 is 1.25 eV, and without phonons nothing is absorbed between the two.", "The transition across r²SCAN's least direct gap, at a point near k = (0.61, 0.06, −0.28), is weak: its Kane energy 2|p|²/m is 0.61 eV, as a mean over polarisations. That is summed over the 2 transitions within about 0.03 eV of the lowest. No transition at that point up to 3.0 eV higher has a mean Kane energy of 1 eV.", "The polarisations' onsets lie close together: their spread, from where one reaches 1 per μm to where all do, is 0.02 eV.", "Up to 9 eV, the mean ε₂, smoothed by 0.1 eV, has peaks of 11 at 3.2 eV and 8.0 at 7.0 eV.", "Light of 589 nm lies above the direct gap, so the index there is the real part of a complex one, which we haven't tested and which can change fast with the wavelength. The mean index doesn't rise from 656 nm to 486, where it is 4.04 and 3.33, so it has no Abbe number.", "Sunlight (AM1.5G) offers 37.6 mA/cm² above the band gap of 1.25 eV, of which a film 500 nm thick on a mirror, with no reflection at its front, absorbs 26.9 by direct transitions. With only the radiative loss of a perfect absorber with that gap, a film's efficiency would be 23.4%. With so indirect a gap a real film also absorbs with a phonon's help, as silicon does, and could be far more efficient."]}, "run_times": {"this_property": ["HSE06 single point with band energies (27 atoms, 3×3×3 k-mesh, bands at 8 k-points): 75 s on 32 vCPUs (AMD EPYC).", "r²SCAN single point with independent-particle optics (27 atoms, 4×4×4 k-mesh, 271 bands, k·p interpolation between the k-points): 86 s on 16 vCPUs (AMD EPYC).", "r²SCAN single point with independent-particle optics (27 atoms, 4×4×4 k-mesh, 1 k-point for the optics, 38 empty bands): 59 s on 16 vCPUs (AMD EPYC).", "Together these used 79 vCPU-minutes."]}}